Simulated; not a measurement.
{"formula": "YSeF", "space_group": "P2_1/m", "property": "infrared spectrum", "method": {"name": "r²SCAN, from the harmonic vibrations at Γ and the Born charges", "program": "dft", "known_error": "In our tests of r²SCAN on 200 measured infrared and Raman lines of 41 crystals, half of the frequencies were within 1.6% and nine in ten within 7%, soft ones worst, but no intensity was compared with a measurement."}, "notes": ["By symmetry, the optical modes are 24Ag + 12Bg, seen in Raman spectra alone; and 11Au + 22Bu, seen in infrared spectra alone.", "Only a few kinds of bond are examined in naming a mode's motion, so it may also stretch others.", "The lines are at their harmonic, transverse frequencies. Stability away from Γ wasn't calculated. Intensities are areas, averaged over directions and for a mole of the formula as it's written. A relative one has the largest as 100, and is null where symmetry forbids the line. Brackets give the direction of the field that is absorbed. Only the main shares of the kinetic energy are given.", "The remaining notes are on the crystal's structure and ground state.", "The gap in r²SCAN is typically 20 to 30% too narrow, by our tests."], "values": {"infrared_active_lines": 33, "strongest_line_cm-1": 187, "its_intensity_km_per_mol": 196, "total_intensity_km_per_mol": 1130, "highest_polar_longitudinal_frequency_cm-1": 470, "lines": [{"frequency_cm-1": 41, "symmetry": "Au (∥ b)", "relative_intensity": 0, "raman_active": false, "kinetic_energy": "Y 58%, Se 31%"}, {"frequency_cm-1": 56, "symmetry": "Bu (⊥ b)", "relative_intensity": 0, "raman_active": false, "kinetic_energy": "Y 56%, Se 26%, F 17%"}, {"frequency_cm-1": 57, "symmetry": "Au (∥ b)", "relative_intensity": 0, "raman_active": false, "kinetic_energy": "Y 52%, Se 42%"}, {"frequency_cm-1": 60, "symmetry": "Bg", "relative_intensity": null, "raman_active": true, "kinetic_energy": "Se 61%, Y 39%"}, {"frequency_cm-1": 62, "symmetry": "Ag", "relative_intensity": null, "raman_active": true, "kinetic_energy": "Y 46%, Se 40%"}, {"frequency_cm-1": 63, "symmetry": "Bu (⊥ b)", "relative_intensity": 0, "raman_active": false, "kinetic_energy": "Y 50%, Se 40%"}, {"frequency_cm-1": 65, "symmetry": "Bg", "relative_intensity": null, "raman_active": true, "kinetic_energy": "Y 64%, Se 23%"}, {"frequency_cm-1": 67, "symmetry": "Ag", "relative_intensity": null, "raman_active": true, "kinetic_energy": "Se 37%, Y 36%, F 27%"}, {"frequency_cm-1": 78, "symmetry": "Au (∥ b)", "relative_intensity": 3, "raman_active": false, "kinetic_energy": "Y 55%, Se 37%"}, {"frequency_cm-1": 79, "symmetry": "Bu (⊥ b)", "relative_intensity": 3, "raman_active": false, "kinetic_energy": "Y 48%, Se 40%"}, {"frequency_cm-1": 79, "symmetry": "Ag", "relative_intensity": null, "raman_active": true, "kinetic_energy": "F 41%, Y 31%, Se 27%"}, {"frequency_cm-1": 85, "symmetry": "Ag", "relative_intensity": null, "raman_active": true, "kinetic_energy": "F 40%, Se 32%, Y 27%"}, {"frequency_cm-1": 89, "symmetry": "Bg", "relative_intensity": null, "raman_active": true, "kinetic_energy": "Se 75%, Y 24%"}, {"frequency_cm-1": 92, "symmetry": "Bu (⊥ b)", "relative_intensity": 0, "raman_active": false, "kinetic_energy": "F 75%"}, {"frequency_cm-1": 96, "symmetry": "Ag", "relative_intensity": null, "raman_active": true, "kinetic_energy": "F 66%, Y 22%"}, {"frequency_cm-1": 100, "symmetry": "Bg", "relative_intensity": null, "raman_active": true, "kinetic_energy": "Y 61%, Se 38%"}, {"frequency_cm-1": 109, "symmetry": "Ag", "relative_intensity": null, "raman_active": true, "kinetic_energy": "Y 35%, Se 33%, F 32%"}, {"frequency_cm-1": 116, "symmetry": "Bu (⊥ b)", "relative_intensity": 3, "raman_active": false, "kinetic_energy": "Se 44%, Y 42%"}, {"frequency_cm-1": 120, "symmetry": "Ag", "relative_intensity": null, "raman_active": true, "kinetic_energy": "F 47%, Y 28%, Se 25%"}, {"frequency_cm-1": 122, "symmetry": "Au (∥ b)", "relative_intensity": 2, "raman_active": false, "kinetic_energy": "Se 94%"}, {"frequency_cm-1": 123, "symmetry": "Bg", "relative_intensity": null, "raman_active": true, "kinetic_energy": "Se 99%"}, {"frequency_cm-1": 125, "symmetry": "Au (∥ b)", "relative_intensity": 17, "raman_active": false, "kinetic_energy": "Se 65%, Y 28%"}, {"frequency_cm-1": 125, "symmetry": "Ag", "relative_intensity": null, "raman_active": true, "kinetic_energy": "Se 74%, F 15%"}, {"frequency_cm-1": 129, "symmetry": "Ag", "relative_intensity": null, "raman_active": true, "kinetic_energy": "Se 62%, F 21%, Y 17%"}, {"frequency_cm-1": 129, "symmetry": "Bg", "relative_intensity": null, "raman_active": true, "kinetic_energy": "Y 54%, Se 40%"}, {"frequency_cm-1": 131, "symmetry": "Au (∥ b)", "relative_intensity": 1, "raman_active": false, "kinetic_energy": "Se 49%, Y 44%"}, {"frequency_cm-1": 135, "symmetry": "Bu (⊥ b)", "relative_intensity": 3, "raman_active": false, "kinetic_energy": "Se 39%, Y 38%, F 23%"}, {"frequency_cm-1": 149, "symmetry": "Bu (⊥ b)", "relative_intensity": 0, "raman_active": false, "kinetic_energy": "Se 71%"}, {"frequency_cm-1": 151, "symmetry": "Bu (⊥ b)", "relative_intensity": 5, "raman_active": false, "kinetic_energy": "Se 51%, Y 35%"}, {"frequency_cm-1": 151, "symmetry": "Bg", "relative_intensity": null, "raman_active": true, "kinetic_energy": "Y 75%, Se 24%"}, {"frequency_cm-1": 154, "symmetry": "Ag", "relative_intensity": null, "raman_active": true, "kinetic_energy": "Se 60%, Y 27%"}, {"frequency_cm-1": 155, "symmetry": "Au (∥ b)", "relative_intensity": 41, "raman_active": false, "kinetic_energy": "Y 61%, Se 39%"}, {"frequency_cm-1": 156, "symmetry": "Bg", "relative_intensity": null, "raman_active": true, "kinetic_energy": "Y 59%, Se 41%"}, {"frequency_cm-1": 156, "symmetry": "Bu (⊥ b)", "relative_intensity": 27, "raman_active": false, "kinetic_energy": "Se 35%, Y 33%, F 32%"}, {"frequency_cm-1": 159, "symmetry": "Ag", "relative_intensity": null, "raman_active": true, "kinetic_energy": "Se 60%, Y 39%"}, {"frequency_cm-1": 166, "symmetry": "Bu (⊥ b)", "relative_intensity": 50, "raman_active": false, "kinetic_energy": "Se 42%, Y 40%, F 17%"}, {"frequency_cm-1": 169, "symmetry": "Ag", "relative_intensity": null, "raman_active": true, "kinetic_energy": "Y 41%, F 40%, Se 19%"}, {"frequency_cm-1": 173, "symmetry": "Ag", "relative_intensity": null, "raman_active": true, "kinetic_energy": "Y 48%, Se 45%"}, {"frequency_cm-1": 173, "symmetry": "Bu (⊥ b)", "relative_intensity": 16, "raman_active": false, "kinetic_energy": "Se 44%, F 33%, Y 23%"}, {"frequency_cm-1": 180, "symmetry": "Bu (⊥ b)", "relative_intensity": 0, "raman_active": false, "kinetic_energy": "Se 46%, F 30%, Y 24%"}, {"frequency_cm-1": 184, "symmetry": "Au (∥ b)", "relative_intensity": 24, "raman_active": false, "kinetic_energy": "F 85%", "motion": "stretches Y–F"}, {"frequency_cm-1": 187, "symmetry": "Bu (⊥ b)", "relative_intensity": 100, "raman_active": false, "kinetic_energy": "Y 44%, Se 34%, F 22%"}, {"frequency_cm-1": 187, "symmetry": "Bu (⊥ b)", "relative_intensity": 16, "raman_active": false, "kinetic_energy": "Se 47%, F 28%, Y 25%"}, {"frequency_cm-1": 194, "symmetry": "Ag", "relative_intensity": null, "raman_active": true, "kinetic_energy": "Se 61%, Y 36%"}, {"frequency_cm-1": 196, "symmetry": "Ag", "relative_intensity": null, "raman_active": true, "kinetic_energy": "Se 56%, Y 36%"}, {"frequency_cm-1": 198, "symmetry": "Ag", "relative_intensity": null, "raman_active": true, "kinetic_energy": "Se 62%, Y 25%"}, {"frequency_cm-1": 198, "symmetry": "Bu (⊥ b)", "relative_intensity": 28, "raman_active": false, "kinetic_energy": "Se 69%, Y 29%"}, {"frequency_cm-1": 212, "symmetry": "Ag", "relative_intensity": null, "raman_active": true, "kinetic_energy": "Y 66%, Se 29%"}, {"frequency_cm-1": 220, "symmetry": "Bu (⊥ b)", "relative_intensity": 0, "raman_active": false, "kinetic_energy": "Y 54%, Se 29%, F 17%"}, {"frequency_cm-1": 230, "symmetry": "Bu (⊥ b)", "relative_intensity": 33, "raman_active": false, "kinetic_energy": "Y 49%, F 35%, Se 16%"}, {"frequency_cm-1": 231, "symmetry": "Ag", "relative_intensity": null, "raman_active": true, "kinetic_energy": "Y 72%"}, {"frequency_cm-1": 238, "symmetry": "Ag", "relative_intensity": null, "raman_active": true, "kinetic_energy": "Y 59%, Se 36%"}, {"frequency_cm-1": 242, "symmetry": "Ag", "relative_intensity": null, "raman_active": true, "kinetic_energy": "Y 76%, F 15%"}, {"frequency_cm-1": 251, "symmetry": "Bu (⊥ b)", "relative_intensity": 24, "raman_active": false, "kinetic_energy": "F 48%, Y 41%"}, {"frequency_cm-1": 256, "symmetry": "Au (∥ b)", "relative_intensity": 57, "raman_active": false, "kinetic_energy": "F 82%, Y 18%", "motion": "stretches Y–F"}, {"frequency_cm-1": 257, "symmetry": "Bg", "relative_intensity": null, "raman_active": true, "kinetic_energy": "F 82%, Y 18%", "motion": "stretches Y–F"}, {"frequency_cm-1": 279, "symmetry": "Bu (⊥ b)", "relative_intensity": 58, "raman_active": false, "kinetic_energy": "F 70%, Y 22%", "motion": "stretches Y–F"}, {"frequency_cm-1": 314, "symmetry": "Au (∥ b)", "relative_intensity": 37, "raman_active": false, "kinetic_energy": "F 83%, Y 16%", "motion": "stretches Y–F"}, {"frequency_cm-1": 327, "symmetry": "Ag", "relative_intensity": null, "raman_active": true, "kinetic_energy": "F 96%", "motion": "stretches Y–F"}, {"frequency_cm-1": 338, "symmetry": "Bu (⊥ b)", "relative_intensity": 14, "raman_active": false, "kinetic_energy": "F 87%", "motion": "stretches Y–F"}, {"frequency_cm-1": 342, "symmetry": "Ag", "relative_intensity": null, "raman_active": true, "kinetic_energy": "F 81%", "motion": "stretches Y–F"}, {"frequency_cm-1": 361, "symmetry": "Bu (⊥ b)", "relative_intensity": 8, "raman_active": false, "kinetic_energy": "F 84%", "motion": "stretches Y–F"}, {"frequency_cm-1": 366, "symmetry": "Ag", "relative_intensity": null, "raman_active": true, "kinetic_energy": "F 98%", "motion": "stretches Y–F"}, {"frequency_cm-1": 434, "symmetry": "Bg", "relative_intensity": null, "raman_active": true, "kinetic_energy": "F 100%", "motion": "stretches Y–F"}, {"frequency_cm-1": 452, "symmetry": "Au (∥ b)", "relative_intensity": 4, "raman_active": false, "kinetic_energy": "F 98%", "motion": "stretches Y–F"}, {"frequency_cm-1": 453, "symmetry": "Bg", "relative_intensity": null, "raman_active": true, "kinetic_energy": "F 98%", "motion": "stretches Y–F"}, {"frequency_cm-1": 466, "symmetry": "Ag", "relative_intensity": null, "raman_active": true, "kinetic_energy": "F 98%", "motion": "stretches Y–F"}, {"frequency_cm-1": 468, "symmetry": "Bg", "relative_intensity": null, "raman_active": true, "kinetic_energy": "F 98%", "motion": "stretches Y–F"}, {"frequency_cm-1": 470, "symmetry": "Bu (⊥ b)", "relative_intensity": 0, "raman_active": false, "kinetic_energy": "F 97%", "motion": "stretches Y–F"}]}, "structure": {"cell": {"a": 9.982, "b": 4.086, "c": 13.033, "beta": 104.73}, "sites": [["Y", "2e", 0.0389, 0.25, 0.3799], ["Y", "2e", 0.377, 0.25, 0.8864], ["Y", "2e", 0.5443, 0.25, 0.3726], ["Y", "2e", 0.8831, 0.25, 0.8609], ["Se", "2e", 0.1602, 0.25, 0.9885], ["Se", "2e", 0.3289, 0.25, 0.4819], ["Se", "2e", 0.5868, 0.25, 0.7708], ["Se", "2e", 0.7579, 0.25, 0.2642], ["F", "2e", 0.0859, 0.25, 0.2062], ["F", "2e", 0.5503, 0.25, 0.0444], ["F", "2e", 0.9128, 0.25, 0.6935], ["F", "2e", 1.0189, 0.25, 0.5501]], "relaxed_in": "r²SCAN", "starting_structure": "a calculated one from the Materials Project"}, "ground_state": {"method": "r²SCAN", "program": "dft", "energy_above_hull_meV_per_atom": 12, "magnetic_order": "none"}, "notes_on_the_results": {"notes": ["The Born charges, as means over directions and each element's atoms, are 3.89 for Y, −2.29 for Se and −1.60 for F. A line's dipole needn't follow from the mean Born charges, since their principal values run from 2.38 to 5.44 for Y, from −2.94 to −1.81 for Se and from −2.24 to −0.98 for F."]}, "run_times": {"this_property": ["r²SCAN DFPT Γ-point phonons, permittivity and Born charges with their ground state (24 atoms, 36 k-points, further k-points of its own for the field's response): 3.0 min on 16 vCPUs (AMD EPYC)."]}}